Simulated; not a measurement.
{"material": "Ru(0001) on PdSi(011) (MnP structure)", "family": "metal films on ceramics with which they would react", "design": {"metal": "Ru(0001)", "substrate": "PdSi(011)"}, "interface": "Ru(0001) on PdSi(011) (MnP structure)", "metal_structure": "hcp", "model": "A clean film on a clean face, at 0 K. It is strained to a common cell with at least six of its atoms to a layer, and never to a smaller one or a multiple of that, even where the two lattices match, so it usually meets the face at many different sites. The work of adhesion is the work to part them, or twice the metal's surface energy if that is less. The contact angle follows from it by the Young–Dupré equation.", "method": "r²SCAN+rVV10 with PAW at 450 eV, in the DFT code. The learned potential PET-MAD searched for the face's reconstruction and the film's placing, and DFT relaxed the lowest that it found, with the ceramic's lower half held and the film's outer layers rigid. There is no dipole correction. Each material's crystal and surface energy, and an insulator's band edges, were calculated once beforehand, and aren't among this design's timed runs.", "check_against_measurements": {"summary": "This method failed its check. On 45 pairs that would react, changes in the work of adhesion were 1.3 J/m² from those of liquid drops, mostly read at second hand, where 0.45 was allowed and predicting none gives 0.94. Under half of the large changes had the right sign. The drops' works were divided by 0.78, for temperature. A real drop lies on the products of its reaction, while this film lies on the unreacted crystal. The angle was not scored, and the height and any barrier are unchecked.", "properties": {}}, "work_of_adhesion_J_per_m2": 3.82, "work_to_part_J_per_m2": 3.82, "work_to_part_before_sides_relax_J_per_m2": 4.17, "work_to_part_by_PET_MAD_J_per_m2": 3.05, "given_back_as_sides_relax_J_per_m2": {"film": 0.13, "ceramic": 0.22}, "contact_angle_degrees": 80, "metal_surface_energy_J_per_m2": 3.24, "ceramic_surface_energy_mean_of_both_faces_J_per_m2": 1.44, "first_layer_above_highest_ceramic_atom_angstrom": 1.76, "first_layer_to_nearest_ceramic_atom": {"Ru–Si": {"least_angstrom": 2.24, "mean_angstrom": 2.58, "film_atoms": 12, "film_atoms_near_the_least": 9, "near_means_within_angstrom": 0.35}, "Ru–Pd": {"least_angstrom": 2.76, "mean_angstrom": 2.93, "film_atoms": 12, "film_atoms_near_the_least": 11, "near_means_within_angstrom": 0.35}}, "in_the_top_angstrom_of_a_cell_of_the_bare_face": "2 Si and 2 Pd", "area_angstrom2": 78.3, "film_principal_strains": [0.0344, 0.0028], "angle_as_laid_between_film_shortest_in_plane_bond_and_face_shortest_repeat_degrees": 0.0, "k_mesh": [5, 2, 1], "crystals": ["PdSi is indexed in Pnma, with a = 5.577 Å, b = 3.423 Å, c = 6.132 Å, as DFT relaxed it. It started from the Crystallography Open Database's entry 1527349, which PET-MAD relaxed first."], "structure_relaxed_by_PET_MAD": {"cell_angstrom": [[5.577, 0.0, 0.0], [0.0, 14.045, 0.0], [0.0, 0.0, 26.811]], "elements": ["Si", "Si", "Si", "Si", "Pd", "Pd", "Pd", "Pd", "Pd", "Pd", "Pd", "Pd", "Si", "Si", "Si", "Si", "Si", "Si", "Si", "Si", "Pd", "Pd", "Pd", "Pd", "Pd", "Pd", "Pd", "Pd", "Si", "Si", "Si", "Si", "Si", "Si", "Si", "Si", "Pd", "Pd", "Pd", "Pd", "Pd", "Pd", "Pd", "Pd", "Si", "Si", "Si", "Si", "Ru", "Ru", "Ru", "Ru", "Ru", "Ru", "Ru", "Ru", "Ru", "Ru", "Ru", "Ru", "Ru", "Ru", "Ru", "Ru", "Ru", "Ru", "Ru", "Ru", "Ru", "Ru", "Ru", "Ru", "Ru", "Ru", "Ru", "Ru", "Ru", "Ru", "Ru", "Ru", "Ru", "Ru", "Ru", "Ru", "Ru", "Ru", "Ru", "Ru", "Ru", "Ru", "Ru", "Ru", "Ru", "Ru", "Ru", "Ru"], "positions_angstrom": [[4.635, 6.199, 5.5], [4.635, 13.222, 5.5], [3.731, 2.688, 5.5], [3.731, 9.711, 5.5], [5.573, 1.294, 6.296], [5.573, 8.316, 6.296], [2.793, 4.805, 6.297], [2.793, 11.828, 6.297], [5.515, 4.104, 6.508], [5.515, 11.127, 6.508], [2.851, 0.593, 6.507], [2.851, 7.616, 6.507], [0.992, 6.2, 7.184], [0.992, 13.223, 7.184], [1.798, 2.689, 7.184], [1.798, 9.712, 7.184], [4.572, 0.63, 8.362], [4.572, 7.652, 8.362], [3.793, 4.141, 8.362], [3.793, 11.164, 8.362], [0.02, 2.733, 9.105], [0.02, 9.756, 9.105], [2.768, 6.244, 9.105], [2.768, 13.267, 9.105], [5.557, 5.608, 9.518], [5.571, 12.644, 9.46], [2.808, 2.114, 9.455], [2.792, 9.143, 9.39], [1.018, 0.7, 10.225], [0.99, 7.724, 10.118], [1.776, 4.186, 10.321], [1.808, 11.224, 10.293], [4.645, 2.302, 11.395], [4.506, 9.311, 11.27], [3.722, 5.725, 11.331], [3.759, 12.75, 11.369], [0.092, 4.316, 12.335], [0.018, 11.336, 12.068], [2.841, 0.849, 12.134], [2.681, 7.901, 11.939], [0.012, 0.139, 12.328], [-0.112, 7.131, 12.129], [2.89, 3.778, 12.451], [2.778, 10.66, 12.488], [1.178, 2.206, 13.188], [0.509, 9.189, 13.206], [1.812, 6.117, 13.177], [1.825, 12.792, 13.139], [4.355, 9.738, 14.921], [7.327, 9.761, 15.021], [5.747, 12.051, 14.92], [4.316, 14.388, 14.959], [8.591, 12.028, 15.035], [7.088, 14.419, 14.876], [5.543, 16.781, 15.045], [4.324, 19.067, 14.948], [8.541, 16.685, 14.994], [7.111, 18.908, 15.014], [5.778, 21.383, 14.919], [8.603, 21.425, 14.895], [5.768, 8.927, 17.022], [8.587, 8.915, 17.07], [7.125, 11.301, 17.05], [5.738, 13.618, 17.003], [4.409, 11.256, 17.072], [8.527, 13.639, 17.043], [7.117, 15.967, 17.056], [5.695, 18.322, 17.091], [4.318, 15.913, 17.092], [8.57, 18.286, 17.046], [7.173, 20.632, 17.007], [4.356, 20.65, 17.009], [4.358, 9.698, 19.183], [7.146, 9.698, 19.183], [5.752, 12.039, 19.183], [4.358, 14.38, 19.183], [8.54, 12.039, 19.183], [7.146, 14.38, 19.183], [5.752, 16.721, 19.183], [4.358, 19.062, 19.183], [8.54, 16.721, 19.183], [7.146, 19.062, 19.183], [5.752, 21.403, 19.183], [8.54, 21.403, 19.183], [5.752, 8.918, 21.311], [8.54, 8.918, 21.311], [7.146, 11.259, 21.311], [5.752, 13.6, 21.311], [4.358, 11.259, 21.311], [8.54, 13.6, 21.311], [7.146, 15.941, 21.311], [5.752, 18.282, 21.311], [4.358, 15.941, 21.311], [8.54, 18.282, 21.311], [7.146, 20.623, 21.311], [4.358, 20.623, 21.311]]}, "structure_relaxed_by_DFT": {"cell_angstrom": [[5.577, 0.0, 0.0], [0.0, 14.045, 0.0], [0.0, 0.0, 26.811]], "elements": ["Si", "Si", "Si", "Si", "Pd", "Pd", "Pd", "Pd", "Pd", "Pd", "Pd", "Pd", "Si", "Si", "Si", "Si", "Si", "Si", "Si", "Si", "Pd", "Pd", "Pd", "Pd", "Pd", "Pd", "Pd", "Pd", "Si", "Si", "Si", "Si", "Si", "Si", "Si", "Si", "Pd", "Pd", "Pd", "Pd", "Pd", "Pd", "Pd", "Pd", "Si", "Si", "Si", "Si", "Ru", "Ru", "Ru", "Ru", "Ru", "Ru", "Ru", "Ru", "Ru", "Ru", "Ru", "Ru", "Ru", "Ru", "Ru", "Ru", "Ru", "Ru", "Ru", "Ru", "Ru", "Ru", "Ru", "Ru", "Ru", "Ru", "Ru", "Ru", "Ru", "Ru", "Ru", "Ru", "Ru", "Ru", "Ru", "Ru", "Ru", "Ru", "Ru", "Ru", "Ru", "Ru", "Ru", "Ru", "Ru", "Ru", "Ru", "Ru"], "positions_angstrom": [[4.635, 6.199, 5.5], [4.635, 13.222, 5.5], [3.731, 2.688, 5.5], [3.731, 9.711, 5.5], [5.573, 1.294, 6.296], [5.573, 8.316, 6.296], [2.793, 4.805, 6.297], [2.793, 11.828, 6.297], [5.515, 4.104, 6.508], [5.515, 11.127, 6.508], [2.851, 0.593, 6.507], [2.851, 7.616, 6.507], [0.992, 6.2, 7.184], [0.992, 13.223, 7.184], [1.798, 2.689, 7.184], [1.798, 9.712, 7.184], [4.572, 0.63, 8.362], [4.572, 7.652, 8.362], [3.793, 4.141, 8.362], [3.793, 11.164, 8.362], [0.02, 2.733, 9.105], [0.02, 9.756, 9.105], [2.768, 6.244, 9.105], [2.768, 13.267, 9.105], [5.55, 5.601, 9.481], [5.562, 12.647, 9.452], [2.816, 2.116, 9.453], [2.794, 9.148, 9.389], [1.027, 0.695, 10.227], [0.983, 7.72, 10.122], [1.771, 4.191, 10.3], [1.803, 11.225, 10.296], [4.647, 2.287, 11.429], [4.507, 9.293, 11.258], [3.72, 5.723, 11.319], [3.761, 12.745, 11.384], [0.089, 4.325, 12.301], [0.015, 11.324, 12.075], [2.843, 0.85, 12.181], [2.675, 7.908, 11.95], [0.006, 0.115, 12.324], [-0.13, 7.119, 12.129], [2.887, 3.775, 12.426], [2.801, 10.64, 12.488], [1.156, 2.22, 13.116], [0.501, 9.171, 13.159], [1.808, 6.112, 13.138], [1.808, 12.767, 13.092], [4.347, 9.729, 14.869], [7.315, 9.744, 14.967], [5.752, 12.078, 14.89], [4.319, 14.385, 14.909], [8.585, 12.018, 14.97], [7.107, 14.404, 14.859], [5.565, 16.768, 14.986], [4.318, 19.049, 14.909], [8.559, 16.676, 14.941], [7.113, 18.905, 14.972], [5.769, 21.385, 14.893], [8.63, 21.41, 14.862], [5.773, 8.922, 16.984], [8.583, 8.906, 16.994], [7.142, 11.296, 16.987], [5.729, 13.621, 16.952], [4.398, 11.258, 17.0], [8.54, 13.626, 16.985], [7.122, 15.959, 17.004], [5.705, 18.31, 17.025], [4.331, 15.915, 17.018], [8.551, 18.284, 16.982], [7.169, 20.634, 16.958], [4.374, 20.635, 16.956], [4.358, 9.7, 19.072], [7.147, 9.7, 19.072], [5.752, 12.041, 19.072], [4.358, 14.382, 19.072], [8.541, 12.041, 19.072], [7.147, 14.382, 19.072], [5.752, 16.723, 19.072], [4.358, 19.064, 19.072], [8.541, 16.723, 19.072], [7.147, 19.064, 19.072], [5.752, 21.405, 19.072], [8.541, 21.405, 19.072], [5.752, 8.92, 21.2], [8.541, 8.92, 21.2], [7.147, 11.261, 21.2], [5.752, 13.602, 21.2], [4.358, 11.261, 21.2], [8.541, 13.602, 21.2], [7.147, 15.943, 21.2], [5.752, 18.284, 21.2], [4.358, 15.943, 21.2], [8.541, 18.284, 21.2], [7.147, 20.624, 21.2], [4.358, 20.624, 21.2]]}, "notes_on_the_results": {"warnings": ["The ceramic itself would cleave for less than the work of adhesion, at 2.87 J/m².", "By PET-MAD's energies of known phases, these two would react, by 0.26 eV an atom. This is their contact before any new phase has grown."]}, "run_times": ["search of a film's placings with PET-MAD (96 atoms): 82 s on 16 vCPUs (AMD EPYC).", "r²SCAN+rVV10 relaxation of a slab, 5 runs (48 to 96 atoms): 74 to 358 s each on 16 vCPUs (Intel Xeon)."]}